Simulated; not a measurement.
{"formula": "Na2CO3", "space_group": "C2/m", "property": "dielectric response", "method": {"name": "r²SCAN perturbation theory, at 0 K", "program": "dft", "known_error": "In our tests against measurements, in r²SCAN, electronic permittivities of main-group and closed-shell compounds were typically 4% too high (65 crystals)."}, "notes": ["The indices and the reflectance, at normal incidence, hold well below the gap and above the vibrations, and the polarisability is by Clausius and Mossotti's relation. A single permittivity is a mean over directions, and the single index and the reflectance follow from the mean electronic permittivity. The principal indices are listed lowest first, and the birefringence is their spread.", "Tensors have x along a and y in the plane of a and b, and a Born tensor is that of the atom at its site's listed position, with a row for each direction of the field. An element's sites are numbered in the structure's order.", "The listed frequencies are harmonic, at Γ and transverse, with each degenerate set given once, and a negative one is imaginary. Stability away from Γ wasn't calculated.", "The remaining notes are on the crystal's structure and ground state.", "The gap in r²SCAN is typically 20 to 30% too narrow, by our tests."], "caution": "Some of these results are doubtful; see the notes after them.", "values": {"static_permittivity": null, "electronic_permittivity": 2.27, "ionic_permittivity": null, "refractive_index": 1.51, "principal_refractive_indices": [1.412, 1.55, 1.557], "birefringence": 0.145, "reflectance_below_the_gap": 0.041, "electronic_polarisability_Å3_per_formula_unit": 4.79, "static_permittivity_tensor": null, "electronic_permittivity_tensor": [[2.36, 0, -0.15], [0, 2.4, 0], [-0.15, 0, 2.06]], "born_charges_e": [{"site": "Na1", "mean": 1.11, "tensor": [[1.16, 0, 0.01], [0, 1.14, 0], [-0.07, 0, 1.03]]}, {"site": "Na2", "mean": 1.12, "tensor": [[1.16, 0, 0.01], [0, 1.16, 0], [-0.04, 0, 1.02]]}, {"site": "Na3", "mean": 1.07, "tensor": [[1.05, 0, -0.05], [0, 1.06, 0], [0, 0, 1.12]]}, {"site": "C", "mean": 1.98, "tensor": [[2.52, 0, -0.92], [0, 2.83, 0], [-0.93, 0, 0.6]]}, {"site": "O1", "mean": -1.39, "tensor": [[-2.1, 0, 0.54], [0, -1.06, 0], [0.54, 0, -1.0]]}, {"site": "O2", "mean": -1.39, "tensor": [[-1.32, -0.5, 0.21], [-0.49, -1.99, 0.22], [0.22, 0.19, -0.87]]}], "infrared_active_frequencies_cm-1": [-56, 124, 133, 138, 166, 176, 222, 238, 242, 258, 264, 296, 690, 699, 866, 1099, 1442, 1446], "permittivity_that_each_adds": null, "other_optical_frequencies_cm-1": [-20, 126, 134, 146, 149, 178, 191, 214, 234, 692, 700, 874, 1099, 1434, 1457], "highest_polar_longitudinal_frequency_cm-1": 1569}, "measured": ["Measured on Na2CO3 (C2/m): highest zone-centre phonon 1425 cm⁻¹ (film, 80 K, infrared absorption).", "Measured: refractive index 1.535 (powder).", "Measured: refractive index 1.5 (powder)."], "structure": {"cell": {"a": 8.813, "b": 5.276, "c": 5.949, "beta": 103.11}, "sites": [["Na", "2a", 0, 0, 0], ["Na", "2c", 0, 0, 0.5], ["Na", "4i", 0.3312, 0, 0.2603], ["C", "4i", 0.3361, 0, 0.7504], ["O", "4i", 0.2125, 0, 0.8312], ["O", "8j", 0.1017, 0.2892, 0.2914]], "relaxed_in": "r²SCAN", "starting_structure": "a calculated one from the Materials Project"}, "ground_state": {"method": "r²SCAN", "program": "dft", "energy_above_hull_meV_per_atom": 0, "magnetic_order": "none"}, "notes_on_the_results": {"notes": ["The static permittivity is too unsure to count as a result. A vibration at Γ is imaginary, at 56i cm⁻¹, so in r²SCAN the crystal would distort, unless zero-point motion or heat holds it. The ions' response holds only at a minimum. Moving the atoms along the vibration at 56i cm⁻¹ would lower the space group to C2. From the electrons and the real vibrations alone, the static permittivity would be 7.94 along b, and from 6.20 to 6.69 in the plane of a and c, with a mean of 6.94. That leaves out a polar vibration that came out imaginary or at zero, so a real crystal's value may be far higher for a field along that vibration's dipole.", "The lowest optical vibration's kinetic energy is 98% O, and the highest one's 73% C and 27% O.", "By site, the lowest vibration's kinetic energy is 66% O2 and 32% O1.", "The structure's symmetry forbids piezoelectricity."]}, "run_times": {"this_property": ["r²SCAN DFPT Γ-point phonons, permittivity and Born charges with their ground state (12 atoms, 72 k-points, further k-points of its own for the field's response): 18 s on 16 vCPUs (AMD EPYC)."]}}